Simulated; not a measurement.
{"formula": "Y2Au5F21", "space_group": "P2/c", "property": "Bader charges", "method": {"name": "r²SCAN, with Bader's analysis of the density", "program": "our DFT code", "known_error": "In our tests on over 100 crystals, our DFT code's and VASP's mean charges of an element differed by 0.01 e in the median, and by about 0.3 e at most, in perchlorates, where our DFT code's match a calculation with all the electrons."}, "notes": ["Sites are numbered by element in the order of the structure's list, and are given only where an element's atoms differ by 0.05 e or more.", "A Bader charge is not an oxidation state: in a salt it's usually smaller, and in an alloy it also counts how the atoms share the space.", "Our own script averages the atoms' charges, and gives any maximum of the density on a bond between two like atoms of a non-metal or metalloid to those atoms.", "The values leave out spin–orbit coupling.", "The remaining notes are on the crystal's structure and ground state.", "In our tests on compounds of Rh, Ir, Pd, Pt or Au with oxygen or a halogen, the gap in r²SCAN was typically 30 to 50% narrower than HSE06's, which may itself be too wide.", "With spin–orbit coupling a gap in r²SCAN is usually too narrow, so it needn't be nearer the real one than the gap without."], "caution": "The crystal's structure or ground state is in some doubt; see the notes after the results.", "values": {"mean_charges_e": {"Y": 2.46, "Au": 1.59, "F": -0.61}, "charges_of_unlike_sites_e": {"F1": -0.78, "F2": -0.62, "F3": -0.57, "F4": -0.63, "F5": -0.6, "F6": -0.61, "F7": -0.54, "F8": -0.63, "F9": -0.6, "F10": -0.61, "F11": -0.64}, "mean_basin_volumes_Å3": {"Y": 11.6, "Au": 18.6, "F": 14.1}}, "structure": {"cell": {"a": 9.006, "b": 7.952, "c": 14.763, "beta": 126.43}, "sites": [["Y", "4g", 0.3137, 0.3296, 0.4983], ["Au", "2e", 0, 0.9738, 0.25], ["Au", "4g", 0.1931, 0.4387, 0.7072], ["Au", "4g", 0.3728, 0.1736, 0.0976], ["F", "2b", 0.5, 0.5, 0], ["F", "4g", 0.0342, 0.46, 0.416], ["F", "4g", 0.101, 0.1983, 0.8619], ["F", "4g", 0.1028, 0.1422, 0.369], ["F", "4g", 0.1939, 0.2953, 0.6018], ["F", "4g", 0.1922, 0.4145, 0.311], ["F", "4g", 0.2437, 0.1636, 0.1628], ["F", "4g", 0.3608, 0.417, 0.1056], ["F", "4g", 0.3789, 0.0681, 0.5913], ["F", "4g", 0.4135, 0.3198, 0.8224], ["F", "4g", 0.4826, 0.1739, 0.4621]], "relaxed_in": "r²SCAN", "starting_structure": "a measured one from the Crystallography Open Database"}, "ground_state": {"method": "r²SCAN", "program": "our DFT code", "energy_above_hull_meV_per_atom": 0, "magnetic_order": "none"}, "notes_on_the_results": {"notes": ["The basins leave out 3% of the cell, where the density is under 0.001 electrons per bohr³.", "The remaining notes are on the crystal's structure and ground state.", "The ground state's band edges weren't searched for again with spin–orbit coupling, so its gap with that may be too wide."]}, "run_times": {"this_property": ["Our DFT code, r²SCAN single point with Bader charges (56 atoms, 48 k-points): 48 s on 16 vCPUs (AMD EPYC)."]}}